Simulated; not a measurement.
{"formula": "Ca4Al3Si", "space_group": "Pmm2", "property": "Bader charges", "method": {"name": "r²SCAN, with Bader's analysis of the density", "program": "our DFT code", "known_error": "In our tests on over 100 crystals, our DFT code's and VASP's mean charges of an element differed by 0.01 e in the median, and by about 0.3 e at most, in perchlorates, where our DFT code's match a calculation with all the electrons."}, "notes": ["Sites are numbered by element in the order of the structure's list, and are given only where an element's atoms differ by 0.05 e or more.", "A Bader charge is not an oxidation state: in a salt it's usually smaller, and in an alloy it also counts how the atoms share the space.", "Our own script averages the atoms' charges, and gives any maximum of the density on a bond between two like atoms of a non-metal or metalloid to those atoms.", "Electrons between the atoms, as in an electride, count as an atom's unless the density has a maximum there."], "values": {"mean_charges_e": {"Ca": 1.34, "Al": -0.99, "Si": -2.39}, "charges_of_unlike_sites_e": {"Al1": -1.34, "Al2": -0.29, "Al3": -1.33}, "mean_basin_volumes_Å3": {"Ca": 16.4, "Al": 36.5, "Si": 43.0}}, "structure": {"cell": {"a": 4.26, "b": 4.508, "c": 11.36}, "sites": [["Ca", "1a", 0, 0, 0], ["Ca", "1b", 0, 0.5, 0.496], ["Ca", "1c", 0.5, 0, 0.2765], ["Ca", "1d", 0.5, 0.5, 0.7895], ["Al", "1a", 0, 0, 0.7075], ["Al", "1b", 0, 0.5, 0.1995], ["Al", "1c", 0.5, 0, 0.5752], ["Si", "1d", 0.5, 0.5, 0.0722]], "relaxed_in": "r²SCAN", "starting_structure": "a calculated one from the Alexandria database"}, "ground_state": {"method": "r²SCAN", "program": "our DFT code", "energy_above_hull_meV_per_atom": 65, "magnetic_order": "none"}, "run_times": {"this_property": ["Our DFT code, r²SCAN single point with Bader charges (8 atoms, 384 k-points): 26 s on 4 vCPUs (AMD EPYC)."]}}